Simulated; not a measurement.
{"formula": "CsReO2F4", "space_group": "P-42_1m", "property": "spin–orbit splittings at the band edges", "method": {"name": "r²SCAN with spin–orbit coupling", "program": "dft", "known_error": "In our tests on 11 semiconductors with no atom heavier than tellurium, r²SCAN's split-off energies were typically 5% under the measured ones (in Carrier and Wei, arXiv:cond-mat/0403409), while its gaps are usually too narrow, and its spin splittings have had only one test against measurement (Sakano et al., arXiv:1205.3005)."}, "notes": ["The bands, and so the gap, were made self-consistent with spin–orbit coupling, with no atom moved.", "Coordinates of k are in the reciprocal axes of the conventional cell.", "The remaining notes are on the crystal's structure and ground state.", "The gap of a halide in r²SCAN+rVV10 is typically 25 to 35% too narrow, by our tests.", "With spin–orbit coupling a gap in r²SCAN+rVV10 is usually too narrow, so it needn't be nearer the real one than the gap without."], "caution": "The crystal's structure or ground state is in some doubt; see the notes after the results.", "structure": {"cell": {"a": 6.519, "c": 8.426}, "sites": [["Cs", "2c", 0, 0.5, 0.1951], ["Re", "2c", 0, 0.5, 0.6956], ["O", "4e", 0.1428, 0.6428, 0.5682], ["F", "4e", 0.1368, 0.6368, 0.8753], ["F", "4e", 0.3001, 0.8001, 0.2696]], "relaxed_in": "r²SCAN+rVV10", "starting_structure": "a calculated one, made by putting other elements into a structure from the Materials Project or the Crystallography Open Database and relaxing it with the learned potential PET-OMat"}, "values": {"r²SCAN_gap_without_the_coupling_eV": 3.84, "r²SCAN_gap_with_the_coupling_eV": 3.7, "valence_top_at": "near k = (0.17, 0, 0.5)", "conduction_bottom_at": "near k = (0.17, 0.17, 0)", "valence_spin_splitting_meV": 2, "valence_spin_splitting_coefficient_α_eV_Å": "under 0.05", "conduction_spin_splitting_meV": 76}, "ground_state": {"method": "r²SCAN+rVV10", "program": "dft", "energy_above_hull_meV_per_atom": 55, "magnetic_order": "none"}, "notes_on_the_results": {"notes": ["Without the coupling, neither edge is a threefold level that lies clear of the other bands, so no split-off energy is given.", "Spins at the valence edge: the band's two branches lie 2.2 meV apart. The edge lies 0.161 Å⁻¹ from Z, where time reversal makes them meet, and under 1 meV higher than the band there. Near Z they have no splitting that is linear in k, or one with a coefficient under 0.05 eV Å. The fit gives about 0.007, which is too small to be resolved here.", "Spins at the conduction edge: the next level's spin isn't opposed to the edge's. The edge and the nearest level with an opposed spin lie 76 meV apart. The edge is a valley away from the k-points at which time reversal makes them meet, so it has no linear coefficient. Of such points the band comes nearest to the edge at Γ, 18 meV higher, near which its branches part by 2αk, with α of 0.17 eV Å across [0 0 1] and next to nothing along it.", "The remaining notes are on the crystal's structure and ground state.", "The crystal's relaxation moved far from the starting structure.", "The crystal's strongest bonds, judged by their lengths, formed layers before its relaxation, and now form a three-dimensional network.", "The crystal lies 55 meV per atom above another structure of this formula, one built by analogy with a form of CsReO₂Cl₄, in space group P2_1/c."]}, "run_times": {"this_property": ["r²SCAN single point, 2 runs (16 atoms): 9 s (36 k-points) and 13 s (96 k-points) on 4 vCPUs (AMD EPYC).", "r²SCAN single point with band energies (16 atoms, 36 k-points, bands at 43 k-points): 10 s on 16 vCPUs (AMD EPYC).", "r²SCAN single point with band energies (16 atoms, 36 k-points, bands at 30 k-points): 51 s on 4 vCPUs (Intel Xeon).", "r²SCAN+SOC single point with band energies (16 atoms, 36 k-points, with a search for the band edges over many further k-points): 43 s on 16 vCPUs (AMD EPYC).", "Together these used 19 vCPU-minutes."]}}